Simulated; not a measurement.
{"material": "amorphous TiO₂", "defect": "Sb in place of Ti", "method": "These results are calculated by density functional theory, in the hybrid HSE06 unless a key names another functional. The film is modelled by 6 periodic cells, with no surface, which were chosen from 8 for a low energy and a wide gap. First the learned potential PET-MAD-S 1.6 quenched them from the melt at about 50 K/ps, with springs to keep hot anions from pairing. r²SCAN then aged each by keeping whichever of over 100 local disturbances lowered it, and r²SCAN+rVV10 relaxed it to zero stress. Plain r²SCAN then relaxed its atoms once more. Each site is a random Ti atom of a cell. The film only relaxes about the defect, and isn't melted or annealed with it, so an impurity that was there during growth may be bonded otherwise. Our plane-wave PAW DFT code relaxed each charge at fixed volume and spin, first in r²SCAN (500 eV) from distorted starts and from the neighbouring charges' structures, and then in HSE06 (450 eV) from the best of those, at Γ. Spin–orbit coupling and zero-point motion are left out. Charged cells have Kumagai and Oba's correction, and vertical levels that of Gake et al., both in our own code, with the film's dielectric constants from perturbation theory in r²SCAN, at Γ in one to three of its cells.", "known_error": "In our tests, mostly on vacancies, H and main-group guests in oxides and nitrides, a site's thermodynamic level in HSE06 moved by 0.05 eV in VASP at the same structures (root mean square), by 0.2 in a cell four times as large, and by 0.2 with 60% more starts, which moved a mean of six sites by 0.1. Most hardly moved, and a few by 1 eV or more. Those starts moved HSE06's vertical levels by 0.4 eV, and formation energies in both HSE06 and r²SCAN by 0.2, apart from two sites in Si₃N₄. Where we compared them, HSE06's gaps of such cells lay from about 1.5 eV under measured ones (SiO₂ and AlN) to about 1 over (Nb₂O₅), so whether a level near an edge is in a real film's gap isn't settled.", "check_against_measurements": "In HSE06, eleven vertical levels in amorphous oxides were 0.9 eV from measured absorption, photoemission and detrapping energies (root mean square), which misses our bar of 0.6, though an absorption also has the attraction that these leave out. The error in a change was 1.2 eV, against 2.1 for predicting none. HSE06's thermodynamic levels in two silicate glasses failed against redox potentials in melts: under 80% of pairs were in order, and changes were worse than predicting none. A melt compensates each charge and these cells don't, and the errors follow the defect's charge, by about 1 eV for each unit.", "definitions": "A level is the Fermi level at which two relaxed charges are equal in energy, whatever barrier lies between them. A vertical level keeps the atoms of its first charge, and has no attraction between electron and hole. Each method's edges are its own highest filled and lowest empty levels of the same cell with nothing added. They can be tail states, and they and the film's own traps can lie on the miscoordinated atoms that a fast quench leaves. U is the level at which a charge gains an electron less that at which it loses one. It is given only at sites where every carrier is on or beside the defect, and the spin on the Sb changes in both steps with no bond between anions made or broken, so its mean needn't be the difference of the mean levels. A carrier counts as spread if under about half of it lies in a sphere of 15 atoms' volume. So small a cell can't hold a shallow, hydrogen-like state. A state with no unpaired electron is spin-restricted. Each method has its own state of each charge, which is the lowest that it found, except that one with a spread carrier has to be 0.7 eV lower to count, and one with a carrier trapped elsewhere 0.5 eV. Charges that weren't tried can be lower, as the film itself can trap further carriers. A bond is any contact within 0.45 Å of the covalent radii's sum that no third atom bridges at over 80°. Formation energies have the Fermi level at the method's own valence edge, and exchange atoms with rhombohedral Sb and ω-Ti. They leave out what the glass itself gained, where undoing the defect shows a gain. If the Sb held all the change, its formal valence would be the charge plus 4. An atom's spin or share is that in its Voronoi cell.", "charges_tried": ["+1", "0", "−1"], "site": "2 of 6", "place_angstrom": [3.15, 10.07, -0.01], "bonds_of_the_Ti_that_was_there_in_r2scan": "O at 1.75, O at 1.84, O at 1.85, O at 2.01, O at 2.02 Å", "the_host_cells_atoms_by_number_of_bonds_in_r2scan": {"O": {"2": 16, "3": 46, "4": 10}, "Ti": {"5": 8, "6": 26, "7": 2}}, "structure_before_relaxing_made_from_the_r2scan_host": {"lattice_angstrom": [[10.793, -0.065, -0.27], [-0.067, 10.968, -0.284], [-0.276, -0.288, 10.715]], "positions_angstrom": {"O1": [7.68, 6.9, 1.8], "O2": [7.91, 8.21, 5.47], "O3": [10.62, 1.47, -0.19], "O4": [2.48, 8.18, 9.56], "O5": [7.06, 0.1, 5.81], "O6": [9.34, 9.24, 10.44], "O7": [0.48, 2.34, 2.52], "O8": [8.64, 2.74, 4.87], "O9": [9.69, 10.28, 5.7], "O10": [10.11, 0.92, 4.14], "O11": [2.57, 9.88, 7.36], "O12": [8.84, 8.46, 7.78], "O13": [8.07, 4.98, 10.7], "O14": [4.33, 8.24, 6.93], "O15": [4.32, 9.82, 9.29], "O16": [4.97, 2.05, 4.67], "O17": [9.86, 8.01, 3.84], "O18": [8.25, 10.81, 8.24], "O19": [2.88, 0.3, 4.16], "O20": [3.62, 3.24, 7.32], "O21": [2.43, 6.11, 8.13], "O22": [8.29, 9.58, 2.93], "O23": [10.29, 6.23, 5.7], "O24": [3.7, 8.66, 4.06], "O25": [3.19, 6.56, 1.28], "O26": [7.42, 1.4, 3.32], "O27": [0.3, 3.58, 5.52], "O28": [8.16, 3.48, 1.76], "O29": [2.38, 2.29, 10.95], "O30": [8.43, 4.74, 6.47], "O31": [6.6, 2.62, 6.76], "O32": [1.12, 6.57, 0.01], "O33": [5.7, 4.17, 8.3], "O34": [7.05, 7.51, 9.61], "O35": [1.03, 5.68, 3.93], "O36": [1.36, 1.11, 6.26], "O37": [6.39, 9.19, 7.71], "O38": [5.96, 7.65, 3.84], "O39": [5.81, 10.2, 2.46], "O40": [5.01, 2.38, 9.98], "O41": [9.69, 2.17, 7.36], "O42": [9.18, 0.67, 1.75], "O43": [7.97, 2.4, 9.58], "O44": [7.0, 10.34, -0.1], "O45": [4.77, 6.48, 9.31], "O46": [5.75, 0.61, 8.55], "O47": [2.72, 3.16, 4.46], "O48": [0.59, 8.34, 7.14], "O49": [8.39, 5.83, 3.86], "O50": [1.73, 4.38, 1.92], "O51": [5.93, 4.85, 0.42], "O52": [4.22, 0.58, 0.74], "O53": [0.42, 10.17, 2.49], "O54": [2.4, 7.18, 5.72], "O55": [1.58, -0.3, 0.36], "O56": [0.13, 0.1, 8.54], "O57": [4.55, 3.57, 2.22], "O58": [5.46, 7.79, 1.02], "O59": [10.3, 5.99, 1.4], "O60": [1.02, 9.45, 4.84], "O61": [9.71, 6.04, 8.53], "O62": [3.93, 5.65, 4.1], "O63": [3.25, 9.34, 1.69], "O64": [4.84, 5.87, 6.65], "O65": [3.21, 4.57, 9.9], "O66": [4.19, 0.79, 6.79], "O67": [9.92, 4.03, 3.16], "O68": [1.45, 7.81, 3.03], "O69": [10.62, 3.69, 10.07], "O70": [6.11, 4.32, 4.86], "O71": [7.11, 6.44, 7.26], "O72": [6.73, 1.64, 0.95], "Ti73": [6.8, 1.71, 5.08], "Ti74": [9.37, 1.26, 8.88], "Ti75": [3.12, 1.49, 5.43], "Ti76": [2.88, 6.72, -0.52], "Ti77": [1.0, 2.9, 0.78], "Ti78": [0.69, 7.38, 4.84], "Ti79": [9.46, 4.66, 4.98], "Ti80": [4.55, 10.14, 7.52], "Ti81": [5.34, 11.38, 10.14], "Ti82": [0.75, 10.3, 6.89], "Ti83": [3.88, 4.9, 8.06], "Ti84": [4.17, 7.09, 5.09], "Ti85": [10.0, 9.93, 3.7], "Ti86": [7.85, 7.73, 3.62], "Ti87": [5.73, 7.37, 8.01], "Ti88": [4.15, 3.65, 0.41], "Ti89": [9.19, 2.19, 3.0], "Ti90": [4.51, 3.84, 3.96], "Ti91": [1.5, 6.31, 1.97], "Ti92": [8.02, 9.75, 6.44], "Ti93": [6.54, 4.63, 6.6], "Ti94": [9.02, 6.75, 7.08], "Ti95": [10.62, 10.78, 0.53], "Ti96": [1.13, 3.84, 3.64], "Ti97": [7.22, 3.37, 0.14], "Ti98": [9.9, 5.3, 10.18], "Ti99": [4.94, 8.68, 2.54], "Ti100": [7.38, 0.04, 2.01], "Ti101": [5.18, 2.3, 7.91], "Ti102": [2.29, 7.95, 7.55], "Ti103": [6.54, 6.63, 0.21], "Ti104": [10.45, 1.89, 5.76], "Ti105": [2.18, 9.62, 3.31], "Ti106": [7.88, 9.18, 9.34], "Ti107": [8.73, 5.3, 2.02], "Sb108": [3.15, 10.07, -0.01]}}, "gap_in_hse06_ev": 4.27, "gap_in_r2scan_ev": 3.01, "levels": [{"charges": "+1/0", "above_valence_edge_in_hse06_ev": 3.67, "below_conduction_edge_in_hse06_ev": 0.6, "above_valence_edge_in_r2scan_ev": 2.93}, {"charges": "0/−1", "above_valence_edge_in_hse06_ev": 2.39, "below_conduction_edge_in_hse06_ev": 1.88, "above_valence_edge_in_r2scan_ev": 1.63}, {"charges": "+1/−1", "above_valence_edge_in_hse06_ev": 3.03, "below_conduction_edge_in_hse06_ev": 1.24, "above_valence_edge_in_r2scan_ev": 2.28}], "vertical_levels": [{"from_charge": "0", "to_charge": "+1", "above_valence_edge_in_hse06_ev": 1.63, "below_conduction_edge_in_hse06_ev": 2.64}, {"from_charge": "0", "to_charge": "−1", "above_valence_edge_in_hse06_ev": 3.61, "below_conduction_edge_in_hse06_ev": 0.66}, {"from_charge": "−1", "to_charge": "0", "above_valence_edge_in_hse06_ev": 1.09, "below_conduction_edge_in_hse06_ev": 3.18}], "u_by_charge_in_hse06_ev": {"0": -1.28}, "states_in_hse06": [{"charge": "+1", "unpaired_electrons": 0, "lowest_of_the_charges_tried_at_fermi_levels": "below 3.03 eV", "formation_energy_in_r2scan_ev": 3.9, "correction_included_in_hse06_ev": 0.15, "bonds_of_the_added_Sb": "O at 1.91, O at 1.94, O at 1.95, O at 1.98, O at 2.06, O at 2.08 Å", "other_minima": [{"uncorrected_energy_over_this_in_hse06_ev": 0.07, "unpaired_electrons": 0}], "unpaired_electrons_tried_in_either_method": [0], "starts": {"HSE06": 2, "r²SCAN": 9}, "largest_force_ev_per_angstrom": 0.036, "relaxed_positions_of_atoms_that_moved_over_0.15_angstrom": {"O2": [8.36, 8.91, 5.17], "O3": [10.73, 1.28, -0.19], "O5": [7.28, 0.31, 5.98], "O8": [8.49, 2.83, 4.85], "O9": [10.03, 10.59, 6.14], "O10": [9.97, 0.87, 4.31], "O11": [2.82, 9.79, 6.97], "O14": [4.53, 8.22, 6.82], "O15": [4.29, 9.86, 9.14], "O17": [9.88, 7.88, 3.66], "O18": [8.52, 10.88, 8.45], "O19": [2.81, 0.13, 4.07], "O20": [3.7, 3.27, 7.44], "O22": [8.18, 9.51, 2.69], "O24": [3.65, 8.53, 3.84], "O28": [8.04, 3.52, 1.89], "O32": [1.08, 6.38, -0.04], "O36": [1.53, 1.07, 6.38], "O37": [6.53, 9.28, 7.65], "O39": [5.67, 10.28, 2.4], "O41": [9.99, 2.04, 7.58], "O43": [7.82, 2.5, 9.62], "O45": [4.96, 6.48, 9.24], "O48": [0.78, 8.51, 7.45], "O53": [0.11, 10.14, 2.74], "O55": [1.59, -0.37, 1.26], "O56": [1.56, -0.25, 9.25], "O60": [0.87, 9.29, 4.91], "O63": [3.35, 9.27, 1.47], "O66": [4.34, 0.8, 6.71], "O68": [1.4, 7.85, 2.83], "O69": [10.38, 3.47, 10.15], "O71": [7.19, 6.59, 6.98], "Ti74": [9.28, 1.56, 9.15], "Ti75": [3.25, 1.34, 5.25], "Ti78": [0.67, 7.36, 4.63], "Ti80": [4.72, 10.19, 7.41], "Ti82": [1.12, 10.33, 7.26], "Ti83": [4.03, 4.96, 8.08], "Ti85": [9.99, 9.79, 4.16], "Ti86": [7.85, 7.79, 3.47], "Ti87": [5.88, 7.41, 7.92], "Ti92": [8.22, 9.98, 6.6], "Ti95": [10.43, 10.76, 0.78], "Ti97": [7.1, 3.41, 0.29], "Ti98": [9.81, 5.17, 10.23], "Ti102": [2.44, 7.89, 7.4], "Ti104": [10.63, 1.68, 5.91], "Ti105": [2.0, 9.68, 2.79], "Sb108": [2.92, 10.22, -0.33]}}, {"charge": "0", "unpaired_electrons": 1, "carriers": "on or beside the defect", "formation_energy_in_r2scan_ev": 6.83, "bonds_of_the_added_Sb": "O at 1.94, O at 1.97, O at 2.00, O at 2.14, O at 2.15 Å", "atoms_with_most_spin": [{"atom": "Sb108", "spin": 0.37}, {"atom": "O55", "spin": 0.17, "from_the_added_atom_angstrom": 2.0, "bonds": "Ti at 1.89, Sb at 2.00, Ti at 2.21 Å"}, {"atom": "O4", "spin": 0.13, "from_the_added_atom_angstrom": 2.2, "bonds": "Ti at 1.87, Ti at 2.03, Sb at 2.15 Å"}], "unpaired_electrons_tried_in_either_method": [1], "starts": {"HSE06": 1, "r²SCAN": 13}, "largest_force_ev_per_angstrom": 0.025, "relaxed_positions_of_atoms_that_moved_over_0.15_angstrom": {"O2": [7.78, 8.34, 5.36], "O3": [10.44, 1.49, -0.18], "O6": [9.49, 9.29, 10.4], "O13": [8.17, 4.86, 10.71], "O29": [2.49, 2.38, 10.87], "O48": [0.62, 8.39, 7.32], "O52": [4.42, 0.66, 0.78], "O55": [1.59, 0.49, 0.99], "O69": [10.74, 3.56, 10.15], "Ti77": [1.11, 2.64, 0.81], "Ti81": [5.49, 11.39, 10.09], "Ti95": [10.51, 10.89, 0.66], "Ti98": [10.0, 5.13, 10.2], "Sb108": [2.99, 10.37, -0.1]}}, {"charge": "−1", "unpaired_electrons": 0, "carriers": "on or beside the defect", "lowest_of_the_charges_tried_at_fermi_levels": "above 3.03 eV", "formation_energy_in_r2scan_ev": 8.45, "correction_included_in_hse06_ev": -0.08, "bonds_of_the_added_Sb": "O at 1.96, O at 2.08, O at 2.09, O at 2.31, O at 2.37 Å", "unpaired_electrons_tried_in_either_method": [0, 2], "starts": {"HSE06": 1, "r²SCAN": 22}, "largest_force_ev_per_angstrom": 0.036, "relaxed_positions_of_atoms_that_moved_over_0.15_angstrom": {"O2": [7.78, 8.42, 5.37], "O3": [10.81, 1.37, -0.18], "O24": [3.61, 8.56, 3.88], "O43": [8.12, 2.34, 9.66], "O52": [4.39, 0.64, 0.75], "O53": [0.0, 9.97, 2.62], "O55": [1.65, 0.11, 1.7], "O63": [3.21, 9.33, 1.5], "O68": [1.35, 7.89, 2.91], "Ti78": [0.68, 7.46, 4.7], "Ti84": [4.06, 7.18, 5.03], "Ti85": [9.84, 9.84, 3.92], "Ti86": [7.71, 7.71, 3.57], "Ti95": [10.49, 10.88, 0.76], "Ti99": [4.79, 8.66, 2.4], "Ti105": [1.92, 9.79, 2.92], "Sb108": [2.82, 10.51, -0.16]}}]}